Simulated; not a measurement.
{"material": "monolayer h-BN on Ti(0001)", "family": "monolayer boron nitride on conductors", "design": {"channel": "h-BN", "contact": "Ti", "face": null}, "system": "monolayer h-BN on Ti(0001)", "channel": "h-BN", "contact": "Ti", "contact_structure": "hcp", "contact_face": "(0001)", "method": "One unstrained sheet on a slab of the contact, relaxed in r²SCAN+rVV10 by our DFT code, with 0.1 eV of Gaussian smearing, from a structure that the learned potential PET-MAD had chosen and relaxed. The free sheet's HSE06 band edges, with spin–orbit shifts from r²SCAN in VASP, are placed by the electrostatic potential at the sheet's innermost atoms. The values are the cells' weighted mean.", "check_against_measurements": {"summary": "Against published spectra on nine clean conductors (graphite, and faces of Cu, Ni, Pt, Ir, Rh and Ru, such as those of Fernandez et al.), the hole barriers were all too low, by 0.49 eV on average. The change from one contact to another was 0.40 eV off (root mean square), against 0.93 for predicting no change, or 0.39 against 0.52 without Ni. Rh counts at the upper of its two bands, and Ru at an upper band that was read by eye from a figure of Brugger et al. (2008). With the value that they state, the change is 1.14 eV off, against 1.44. A tenth measured contact gave no result. The other properties, the metallic compounds and the layered conductors but graphite weren't compared. These figures are from single relaxations, with no second start close to the contact.", "properties": {"hole barrier": {"bar": "missed, with an error in a change of 1.14 eV if Ru counts at its source's own value, against a bar of 0.40 and 1.44 for predicting no change, though the least resolved change rests on the 0.40 eV that its upper band gives", "least_change_taken_as_resolved": "0.4 eV"}}}, "known_limit": "A grown sheet's large moiré, with its tightly and loosely bound regions, isn't represented. Free h-BN's calculated conduction edge lies at Γ and near the vacuum level, so it is probably a diffuse state outside the sheet, which a contact would move. It was shifted rigidly all the same. The barrier to the sheet's own band at K is about 0.5 eV higher. The relaxation finds one minimum, from a learned potential's choice, though the sheet may have both a close one and a distant one.", "limits": "This is an ideal, clean and static contact to an undoped sheet, unlike a metal that is evaporated straight onto one. The free sheet's edges are moved rigidly, which leaves out the contact's screening of the gap and the mixing of their states. Barriers read from transistors can be far lower. Only pure Fe, Co and Ni have spin, and no charge density wave is looked for. The sheet can shift one thin slab's work function by up to about 0.3 eV.", "caution": "Some of these results are doubtful; see the notes after them.", "definitions": "The electron barrier is the sheet's conduction edge less the Fermi level, and the hole barrier the Fermi level less its valence edge. The spacing is between the two facing planes of atoms. The work of separation parts the two without letting either relax.", "free_sheet": {"structure": "honeycomb", "lattice_A": [2.499, 2.499], "ionisation_energy_eV": 6.576, "electron_affinity_eV": 0.955}, "values": {"electron_barrier_eV": 1.8, "hole_barrier_eV": 3.821, "work_function_of_slab_underside_eV": 4.703, "vacuum_level_change_on_adding_sheet_eV": -1.485, "rigid_work_of_separation_J_per_m2": 1.672, "spacing_between_outer_planes_A": 2.154}, "cells": [{"contact_thickness": "4 planes", "contact_strains": [-0.0143, -0.0143], "area_A2": 21.64, "weight": 0.5, "values": {"electron_barrier_eV": 1.819, "hole_barrier_eV": 3.802, "work_function_of_slab_underside_eV": 4.704, "vacuum_level_change_on_adding_sheet_eV": -1.46, "rigid_work_of_separation_J_per_m2": 1.677, "spacing_between_outer_planes_A": 2.161}, "largest_force_eV_per_A": 0.024, "structure_from_learned_potential": {"cell_A": [[4.999, 0.0, 0.0], [-2.499, 4.329, 0.0], [0.0, 0.0, 23.353]], "symbols": ["B", "N", "B", "N", "B", "N", "B", "N", "Ti", "Ti", "Ti", "Ti", "Ti", "Ti", "Ti", "Ti", "Ti", "Ti", "Ti", "Ti"], "positions_A": [[1.616, 2.402, 15.912], [1.649, 3.822, 16.343], [0.402, 4.504, 15.913], [0.334, 5.948, 16.093], [4.064, 2.337, 16.08], [4.093, 3.788, 16.077], [2.874, 4.536, 16.353], [2.835, 5.968, 16.078], [-0.106, -0.115, 14.153], [2.559, 1.451, 13.852], [0.062, 2.858, 13.922], [4.166, 1.443, 11.634], [1.666, 2.886, 11.634], [1.666, 0.0, 11.634], [0.0, 0.0, 9.203], [2.499, 1.443, 9.203], [0.0, 2.886, 9.203], [4.166, 1.443, 7.0], [1.666, 2.886, 7.0], [1.666, 0.0, 7.0]]}, "structure_after_dft": {"cell_A": [[4.999, 0.0, 0.0], [-2.499, 4.329, 0.0], [0.0, 0.0, 23.353]], "symbols": ["B", "N", "B", "N", "B", "N", "B", "N", "Ti", "Ti", "Ti", "Ti", "Ti", "Ti", "Ti", "Ti", "Ti", "Ti", "Ti", "Ti"], "positions_A": [[1.35, 2.37, 15.956], [1.356, 3.816, 16.248], [0.089, 4.52, 16.091], [0.067, 5.943, 16.151], [3.793, 2.353, 15.959], [3.816, 3.808, 16.159], [2.588, 4.546, 16.351], [2.572, 5.973, 16.052], [-0.088, -0.069, 14.148], [2.516, 1.503, 13.844], [-0.004, 2.848, 13.889], [4.166, 1.443, 11.647], [1.666, 2.886, 11.647], [1.666, 0.0, 11.647], [0.0, 0.0, 9.227], [2.499, 1.443, 9.227], [0.0, 2.886, 9.227], [4.166, 1.443, 7.044], [1.666, 2.886, 7.044], [1.666, 0.0, 7.044]]}}, {"contact_thickness": "5 planes", "contact_strains": [-0.0143, -0.0143], "area_A2": 21.64, "weight": 0.5, "values": {"electron_barrier_eV": 1.78, "hole_barrier_eV": 3.841, "work_function_of_slab_underside_eV": 4.703, "vacuum_level_change_on_adding_sheet_eV": -1.511, "rigid_work_of_separation_J_per_m2": 1.667, "spacing_between_outer_planes_A": 2.148}, "largest_force_eV_per_A": 0.036, "structure_from_learned_potential": {"cell_A": [[4.999, 0.0, 0.0], [-2.499, 4.329, 0.0], [0.0, 0.0, 25.72]], "symbols": ["B", "N", "B", "N", "B", "N", "B", "N", "Ti", "Ti", "Ti", "Ti", "Ti", "Ti", "Ti", "Ti", "Ti", "Ti", "Ti", "Ti", "Ti", "Ti", "Ti"], "positions_A": [[0.001, 1.113, 18.443], [-0.002, 2.538, 18.448], [-1.288, 3.201, 18.269], [-1.255, 4.693, 18.436], [2.501, 1.045, 18.72], [2.498, 2.464, 18.704], [1.283, 3.201, 18.274], [1.262, 4.691, 18.453], [-0.035, -0.01, 16.277], [2.473, 1.623, 16.523], [-0.003, 2.856, 16.211], [4.166, 1.443, 13.982], [1.666, 2.886, 13.982], [1.666, 0.0, 13.982], [0.0, 0.0, 11.617], [2.499, 1.443, 11.617], [0.0, 2.886, 11.617], [4.166, 1.443, 9.2], [1.666, 2.886, 9.2], [1.666, 0.0, 9.2], [0.0, 0.0, 7.0], [2.499, 1.443, 7.0], [0.0, 2.886, 7.0]]}, "structure_after_dft": {"cell_A": [[4.999, 0.0, 0.0], [-2.499, 4.329, 0.0], [0.0, 0.0, 25.72]], "symbols": ["B", "N", "B", "N", "B", "N", "B", "N", "Ti", "Ti", "Ti", "Ti", "Ti", "Ti", "Ti", "Ti", "Ti", "Ti", "Ti", "Ti", "Ti", "Ti", "Ti"], "positions_A": [[0.072, 1.326, 18.32], [0.055, 2.757, 18.502], [-1.19, 3.448, 18.409], [-1.179, 4.907, 18.496], [2.57, 1.276, 18.7], [2.561, 2.709, 18.589], [1.311, 3.438, 18.34], [1.318, 4.904, 18.43], [-0.027, 0.008, 16.286], [2.494, 1.506, 16.485], [0.011, 2.837, 16.206], [4.166, 1.443, 13.988], [1.666, 2.886, 13.988], [1.666, 0.0, 13.988], [0.0, 0.0, 11.666], [2.499, 1.443, 11.666], [0.0, 2.886, 11.666], [4.166, 1.443, 9.255], [1.666, 2.886, 9.255], [1.666, 0.0, 9.255], [0.0, 0.0, 7.079], [2.499, 1.443, 7.079], [0.0, 2.886, 7.079]]}}], "notes_on_the_results": {"notes": ["the sheet is chemically bound, by over 1 J/m², so mixed states may lie in its gap, and the barriers only say where the free sheet's edges would lie"]}, "run_times": ["starting structure from the learned potential PET-MAD, 2 runs (20 to 23 atoms): 33 to 35 s each on 16 vCPUs (AMD EPYC).", "r²SCAN+rVV10 relaxation in our DFT code, 2 runs (20 to 23 atoms): 72 to 102 s each on 16 vCPUs (AMD EPYC).", "r²SCAN+rVV10 single point in our DFT code, 2 runs (20 to 23 atoms): 28 to 39 s each on 16 vCPUs (AMD EPYC).", "r²SCAN+rVV10 single points on the whole and its two parts in our DFT code, 2 runs (20 to 23 atoms): 26 to 55 s each on 16 vCPUs (AMD EPYC)."]}